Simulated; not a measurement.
{"formula": "BaP10", "space_group": "Cmc2_1", "property": "lattice thermal conductivity", "of": {"temperature_K": 600}, "method": {"name": "the phonons' Boltzmann equation with three-phonon, four-phonon and isotope scattering, and wave-like tunnelling between branches, on forces from r²SCAN", "program": "The DFT code, phono3py 4.13 and FourPhonon 1.3, with our own scripts for the force constants", "known_error": "In our test of r²SCAN near 300 K on 44 crystals that are bonded in three dimensions, it lay typically 13% above single crystals' measured values and 50% above polycrystals', and one in ten was off by a factor of 2."}, "notes": ["The conductivity is a mean over directions, for the perfect lattice as it is at 0 K, whether or not that survives to this temperature.", "The force constants were fitted to the forces in 70 randomly displaced supercells, with Born charges found by perturbation theory with r²SCAN.", "The strongest bonds set the cubic forces' share, which says little of a loosely held atom.", "The carriers' medians are weighted by the heat that each mode carries, and that of the free path needn't be the product of the other two. These medians follow whichever modes still carry the heat, so more scattering can raise them.", "The carriers' speed along a direction is only its part that way, and the figures that name no direction are of the mean.", "Branches are counted from the lowest at each wavevector.", "The phonons' mesh has 210 wavevectors, and a listed mode's share of the heat is that of all its equivalent wavevectors together. The modes nearest Γ also stand for the longer waves that the mesh misses, so their shares, and those of the lowest frequencies, depend on the mesh. The four-phonon rates are sampled at random, so the lifetime and share of a mode that is scattered mostly that way can be far off.", "Tunnelling between branches is in the conductivity, and is left out of the shares of the heat and of the medians.", "The grains' walls are taken to scatter every phonon. The values by axis within one grain have the bulk crystal's tunnelling.", "An element's sites are numbered in the order in which the structure lists them.", "Wavevectors q are in the reciprocal axes of the conventional cell.", "The remaining notes are on the crystal's structure and ground state.", "The gap in r²SCAN is typically 20 to 30% too narrow, by our tests."], "values": {"conductivity_W_per_m_K": 1.2, "conductivity_by_axis_W_per_m_K": {"a": 2.3, "b": 0.41, "c": 0.94}, "isotopically_pure_conductivity_W_per_m_K": 1.2, "conductivity_in_100_nm_grains_W_per_m_K": 1.1, "conductivity_by_axis_within_one_100_nm_grain_W_per_m_K": {"a": 2.2, "b": 0.35, "c": 0.8}, "frequency_below_which_heat_is_carried_in_100_nm_grains_cm-1": {"50%": 108, "90%": 208}, "percent_of_heat_by_the_lowest_three_branches_in_100_nm_grains": 25, "lattice_thermal_diffusivity_mm2_per_s": 0.71, "isochoric_heat_capacity_MJ_per_m3_K": 1.73, "heat_carriers": {"median_free_path_nm": 5.2, "median_speed_km_per_s": 2.2, "median_lifetime_ps": 2.2, "percent_of_heat_capacity_that_carries_half_the_heat": 2.2}, "heat_carriers_along_the_best_direction": {"median_speed_km_per_s": 2.3, "median_lifetime_ps": 2.0, "percent_of_heat_capacity_that_carries_half_the_heat": 2.1}, "heat_carriers_along_the_worst_direction": {"median_speed_km_per_s": 1.6, "median_lifetime_ps": 7.2, "percent_of_heat_capacity_that_carries_half_the_heat": 0.14}, "frequency_below_which_heat_is_carried_cm-1": {"50%": 87, "90%": 207}, "percent_of_heat_by_frequency_cm-1": {"0 to 50": 32, "50 to 100": 20, "100 to 150": 16, "150 to 200": 20, "200 to 250": 5, "250 to 300": 2, "over 300": 4}, "percent_of_heat_by_branch": {"1": 9, "2": 13, "3": 8, "4": 1, "5": 3, "6": 2, "7 to 66": 64}, "modes_that_carry_the_most_heat": [{"branch": 3, "at": "q = (0, 0, 1/5)", "equivalent_wavevectors": 2, "frequency_cm-1": 24, "speed_km_per_s": 4.1, "lifetime_ps": 21, "percent_of_heat": 3.4}, {"branch": 2, "at": "q = (0, 1/3, 1/5)", "equivalent_wavevectors": 4, "frequency_cm-1": 25, "speed_km_per_s": 2.4, "lifetime_ps": 14, "percent_of_heat": 2.0}, {"branch": 2, "at": "q = (1/7, 0, 1/5)", "equivalent_wavevectors": 4, "frequency_cm-1": 29, "speed_km_per_s": 2.9, "lifetime_ps": 9.9, "percent_of_heat": 1.9}, {"branch": 2, "at": "q = (1/7, 0, 0)", "equivalent_wavevectors": 2, "frequency_cm-1": 20, "speed_km_per_s": 2.6, "lifetime_ps": 18, "percent_of_heat": 1.9}, {"branch": 3, "at": "q = (0, 1/3, 0)", "equivalent_wavevectors": 2, "frequency_cm-1": 31, "speed_km_per_s": 3.2, "lifetime_ps": 9.4, "percent_of_heat": 1.7}, {"branch": 2, "at": "q = (0, 0, 1/5)", "equivalent_wavevectors": 2, "frequency_cm-1": 15, "speed_km_per_s": 2.6, "lifetime_ps": 26, "percent_of_heat": 1.7}, {"branch": 1, "at": "q = (0, 1/3, 1/5)", "equivalent_wavevectors": 4, "frequency_cm-1": 21, "speed_km_per_s": 2.1, "lifetime_ps": 13, "percent_of_heat": 1.6}, {"branch": 3, "at": "q = (0, 1/3, 1/5)", "equivalent_wavevectors": 4, "frequency_cm-1": 36, "speed_km_per_s": 2.9, "lifetime_ps": 6.4, "percent_of_heat": 1.4}], "heat_capacity_weighted_anharmonic_linewidth_percent_of_frequency": 3.0, "that_linewidth_without_four_phonon_scattering_percent": 1.7, "cubic_forces_at_classical_thermal_displacements_percent_of_harmonic": 22, "four_phonon_percent_of_heat_carrying_phonons_scattering": 19, "tunnelling_percent_of_conductivity": 16}, "structure": {"cell": {"a": 6.485, "b": 12.864, "c": 12.119}, "sites": [["Ba", "4a", 0, 0.1868, 0], ["P", "4a", 0, 0.0682, 0.4482], ["P", "4a", 0, 0.0907, 0.726], ["P", "4a", 0, 0.1879, 0.5779], ["P", "4a", 0, 0.3901, 0.4005], ["P", "4a", 0, 0.4087, 0.2234], ["P", "4a", 0, 0.4471, 0.9404], ["P", "8b", 0.2453, 0.3746, 0.8409], ["P", "8b", 0.2496, 0.0228, 0.1906]], "relaxed_in": "r²SCAN", "starting_structure": "a calculated one from the Materials Project"}, "ground_state": {"method": "r²SCAN", "program": "dft", "energy_above_hull_meV_per_atom": 0, "magnetic_order": "none"}, "notes_on_the_results": {"notes": ["The conductivity would be 27% higher without four-phonon scattering, and 1% lower in the relaxation-time approximation.", "Our own correction for the longest sound waves, which phono3py's mesh samples poorly, gives 7% of the conductivity.", "Tunnelling isn't calculated again for the mean values without four-phonon scattering, with one isotope of each element and in grains, but is held at 0.20 W/(m K).", "By the fitted force constants, the lowest optical mode at Γ is 43 cm⁻¹, moving the atoms mostly along a, with 87% of its kinetic energy on Ba and 13% on P; and the lowest mode of the waves that double the cell, at q = (0, 0, 1/2), is 31 cm⁻¹, moving the atoms mostly along b, with 63% of its kinetic energy on P (14% on P7) and 37% on Ba. Under 40 cm⁻¹ the fit can be off by tens of cm⁻¹, and can hide a weak instability.", "A separate calculation of its harmonic spectrum, by frozen waves, found no imaginary mode at its own wavevectors."]}, "run_times": {"this_property": ["Drawing of randomly displaced supercells: 2 s on 4 vCPUs (Intel Xeon).", "r²SCAN single point, 74 runs: from 10 s (66 atoms, 6 k-points) to 39 s (110 atoms, 2×2×2 k-mesh) on 16 vCPUs (AMD EPYC), summing to 21 min.", "r²SCAN DFPT permittivity and Born charges with their ground state (22 atoms, 48 k-points, further k-points of its own for the field's response): 2.0 min on 16 vCPUs (AMD EPYC).", "phono3py and FourPhonon, phonon Boltzmann transport with three-phonon scattering and randomly sampled four-phonon processes, after a fit of force constants to given forces (22 atoms, 210 three-phonon q-points): 7.0 min on 16 vCPUs (AMD EPYC).", "Together these used 8.1 vCPU-hours."]}}